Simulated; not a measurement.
{"formula": "Sr5(BO3)3Cl", "space_group": "C222_1", "property": "refractive index and optical absorption", "method": {"name": "r²SCAN by independent particles, moved to HSE06's gap, without excitons, local fields, phonons or spin–orbit coupling", "program": "dft", "known_error": "In our tests on 54 crystals with direct gaps over 1.2 eV, it missed the refractive index measured below the gap by 3% on average, while Abbe numbers were about a quarter too high, and absorption near the edge was often only half the measured."}, "notes": ["The remaining notes are on the crystal's structure and ground state.", "The gap in r²SCAN is typically 20 to 30% too narrow, by our tests."], "structure": {"cell": {"a": 10.015, "b": 14.205, "c": 7.429}, "sites": [["Sr", "4a", 0.2391, 0, 0], ["Sr", "4b", 0, 0.3655, 0.25], ["Sr", "4b", 0, 0.6378, 0.25], ["Sr", "8c", 0.1333, 0.1284, 0.5633], ["B", "4a", 0.6298, 0, 0], ["B", "8c", 0.1971, 0.212, 0.971], ["O", "4a", 0.4909, 0, 0], ["O", "8c", 0.1178, 0.1471, 0.8852], ["O", "8c", 0.1459, 0.2994, 0.0135], ["O", "8c", 0.1703, 0.3097, 0.5105], ["O", "8c", 0.1957, 0.4997, 0.1624], ["Cl", "4b", 0, 0.0528, 0.25]], "relaxed_in": "r²SCAN", "starting_structure": "a measured one from the Crystallography Open Database"}, "values": {"refractive_index_at_long_wavelengths": 1.69, "electronic_permittivity": 2.87, "refractive_index_at_589_nm": 1.71, "refractive_index_at_589_nm_by_polarisation": {"along a": 1.72, "along b": 1.71, "along c": 1.71}, "birefringence_at_long_wavelengths": 0.011, "birefringence_at_589_nm": 0.011, "abbe_number": 61, "onset_of_direct_absorption_at_1_per_μm_eV": 6.6, "onset_above_band_gap_eV": 0.94, "onset_of_direct_absorption_at_10_per_μm_eV": 7.68, "direct_absorption_at_589_nm_per_μm": 0, "efficiency_of_an_ideal_solar_cell_0.5_μm_thick_by_direct_absorption_percent": 0.0}, "ground_state": {"method": "r²SCAN", "program": "dft", "energy_above_hull_meV_per_atom": 0, "magnetic_order": "none"}, "notes_on_the_results": {"notes": ["Every transition is moved up by 1.08 eV, which makes the least direct gap 5.78 eV, as in HSE06. The band gap in HSE06 is 5.66 eV, and without phonons nothing is absorbed between the two.", "The transition across r²SCAN's least direct gap, at Γ, is forbidden or nearly so: its Kane energy 2|p|²/m is under 0.01 eV. The first transition at that point whose mean Kane energy is 1 eV or more lies 0.76 eV higher.", "Direct absorption that is under 1 per μm, but can still matter in a thick piece, begins at the least direct gap of 5.78 eV.", "Some polarisation reaches 1 per μm at 6.55 eV, and at 6.77 eV all of them do, a spread of 0.22 eV. By axis, it is first reached at 6.55 eV along a, 6.74 eV along b and 6.77 eV along c.", "Up to 13 eV, the mean ε₂, smoothed, has a peak of 4.3 at 10.4 eV.", "The onsets share the error of HSE06's gap. In our tests on crystals other than halides to which it gave 4 to 6 eV, HSE06 missed 14 measured band gaps by 0.4 eV on average, nearly always too narrow, and 28 edges of absorption by as much, either way."]}, "run_times": {"this_property": ["HSE06 single point with band energies (36 atoms, 3×3×3 k-mesh, bands at 5 k-points): 84 s on 16 vCPUs (AMD EPYC).", "r²SCAN single point with independent-particle optics, 2 runs (36 atoms, 36 k-points): 96 s (1 k-point for the optics, 120 empty bands) and 26 min (161 empty bands) on 4 vCPUs (AMD EPYC).", "Together these used 2.2 vCPU-hours."]}}